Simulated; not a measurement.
{"series": "Cu adatoms on α-quartz SiO₂(0001), with different endings", "what_changes": "the surface's ending", "about": "These values are gathered from the members' own records, and the series may have further members that aren't given here. A pair of members is compared in the methods that have both. The methods disagree on it if two put it in opposite orders, each by more than any stated margin, and it's otherwise too close to tell if one is within that margin. Signs are counted likewise. A percentage is null where the mean size is within the margin. Agreement between methods doesn't show that they're right.", "quantities": [{"quantity": "adsorption energy, in eV", "methods_and_checks": ["Plane-wave PAW in the DFT code. Sites and paths were searched on a learned potential that was corrected to each member's first method, and were converged in every semilocal one, while any hybrid's values are single points. An adsorption energy is from the clean slab and the free atom, and is negative where the atom binds. Against 26 measured adsorption energies of metal atoms, nearly all on metals, r²SCAN+rVV10's median error is 26% (0.53 eV; always guessing the measured median gives 15%), and it binds too strongly in 21. That misses our mark of 10%."], "members": [{"member": "bare α-quartz SiO₂(0001), closed by siloxane bridges", "note": "Its own record lists a doubt.", "r²SCAN+rVV10": -0.259, "rev-vdW-DF2": -0.133, "PBEsol": -0.104}, {"member": "α-quartz SiO₂(0001) with 9.7 geminal silanols per nm²", "note": "Its own record lists a doubt, and the adatom is only metastable on the surface. A rearranged structure has an adsorption energy of -1.47 eV in r²SCAN+rVV10. The search's lowest site opens no bond of the surface's caps. A separate start, with the atom inside one of the surface's bonds to H, ended with one O–H bond open, 0.90 eV lower in r²SCAN+rVV10. So any barriers are those of a metastable adatom, and the barrier to that reaction wasn't calculated. Any adsorption energy in this series is that of the opened structure.", "r²SCAN+rVV10": -1.467, "rev-vdW-DF2": -0.922, "PBEsol": -1.196}], "agreement": {"margin": 0.02, "all methods": {"on_each_member's_sign": {"agree": 2, "disagree": 0}, "on_each_pair's_order": {"agree": 1, "disagree": 0}}, "rev-vdW-DF2 against r²SCAN+rVV10": {"on_each_member's_sign": {"agree": 2, "disagree": 0}, "on_each_pair's_order": {"agree": 1, "disagree": 0}, "mean_difference": 0.336, "mean_absolute_difference_as_percent_of_the_mean_size": 38.9, "mean_absolute_difference_in_changes_between_members_as_percent_of_their_mean_size": 34.7}, "PBEsol against r²SCAN+rVV10": {"on_each_member's_sign": {"agree": 2, "disagree": 0}, "on_each_pair's_order": {"agree": 1, "disagree": 0}, "mean_difference": 0.213, "mean_absolute_difference_as_percent_of_the_mean_size": 24.7, "mean_absolute_difference_in_changes_between_members_as_percent_of_their_mean_size": 9.6}}}]}